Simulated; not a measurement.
{"formula": "AgBi3Te5", "space_group": "C2/m", "property": "refractive index and optical absorption", "method": {"name": "r²SCAN+rVV10 by independent particles, moved to HSE06's gap, without excitons, local fields, phonons or spin–orbit coupling", "program": "dft", "known_error": "In our test on PbTe, whose gap spin–orbit coupling nearly closes, this method falsely made it a solar cell of 28% efficiency."}, "notes": ["If p, d or f levels of Bi and Te form a band edge, spin–orbit coupling mixes them, which can brighten a weak or forbidden transition, though not one that parity forbids.", "The onsets share the error of HSE06's gap. In our tests on 56 compounds of Tl, Pb or Bi, HSE06 without spin–orbit coupling missed the measured gap by 0.5 eV on average, and was usually too wide.", "Coordinates of k are in the reciprocal axes of the conventional cell.", "The remaining notes are on the crystal's structure and ground state.", "The ground state's band edges weren't searched for again with spin–orbit coupling, so its gap with that may be too wide. The ground state's two gaps alone don't show whether spin–orbit coupling has inverted the bands.", "r²SCAN+rVV10 puts Cu's and Ag's filled d levels too high, so such a compound's gap is typically 0.6 to 1.1 eV too narrow, and can close.", "With spin–orbit coupling a gap in r²SCAN+rVV10 is usually too narrow, unless the bands are inverted, so it needn't be nearer the real one than the gap without."], "caution": "Some of these results are doubtful; see the notes after them.", "structure": {"cell": {"a": 14.661, "b": 4.412, "c": 18.42, "beta": 94.15}, "sites": [["Ag", "2a", 0, 0, 0], ["Ag", "2d", 0, 0.5, 0.5], ["Bi", "4i", 0.0295, 0, 0.2862], ["Bi", "4i", 0.2424, 0, 0.6069], ["Bi", "4i", 0.2809, 0, 0.1058], ["Te", "4i", 0.0707, 0, 0.8623], ["Te", "4i", 0.1328, 0, 0.4476], ["Te", "4i", 0.3369, 0, 0.7592], ["Te", "4i", 0.357, 0, 0.9627], ["Te", "4i", 0.4084, 0, 0.3596]], "relaxed_in": "r²SCAN+rVV10", "starting_structure": "a guess, made by putting other elements into another crystal's structure, and relaxing or resizing it with learned potentials"}, "values": {"refractive_index_at_long_wavelengths": 5.08, "electronic_permittivity": 25.8, "refractive_index_at_589_nm": 5.53, "refractive_index_at_589_nm_by_polarisation": {"along b": 5.51, "at 33° from c": 5.25, "at 28° from a": 5.84}, "birefringence_at_long_wavelengths": 0.37, "birefringence_at_589_nm": 0.595, "abbe_number": null, "onset_of_direct_absorption_at_1_per_μm_eV": 0.89, "onset_above_band_gap_eV": 0.29, "onset_of_direct_absorption_at_10_per_μm_eV": 1.34, "direct_absorption_at_589_nm_per_μm": 94, "efficiency_of_an_ideal_solar_cell_0.5_μm_thick_by_direct_absorption_percent": 16.2}, "ground_state": {"method": "r²SCAN+rVV10", "program": "dft", "energy_above_hull_meV_per_atom": 25, "magnetic_order": "none"}, "notes_on_the_results": {"notes": ["Spin–orbit coupling takes much of HSE06's gap, so this spectrum, which lacks it, may be far from the real one.", "Every transition is moved up by 0.20 eV, which makes the least direct gap 0.66 eV, as in HSE06. The band gap in HSE06 is 0.60 eV, and without phonons nothing is absorbed between the two.", "The transition across r²SCAN+rVV10's least direct gap, at a point near k = (0.93, 0, 0.21), is weak: its Kane energy 2|p|²/m is 0.18 eV, as a mean over polarisations. The first transition at that point whose mean Kane energy is 1 eV or more lies 0.34 eV higher.", "The polarisations' onsets lie close together: their spread, from where one reaches 1 per μm to where all do, is 0.03 eV.", "Up to 8 eV, the mean ε₂, smoothed by 0.1 eV, has a peak of 49 at 2.0 eV.", "Light of 589 nm lies above the direct gap, so the index there is the real part of a complex one, which we haven't tested and which can change fast with the wavelength. The mean index doesn't rise from 656 nm to 486, where it is 6.47 and 3.85, so it has no Abbe number.", "Sunlight (AM1.5G) offers 62.2 mA/cm² above the band gap of 0.60 eV, of which a film 500 nm thick on a mirror, with no reflection at its front, absorbs 53.5 by direct transitions. With only the radiative loss of a perfect absorber with that gap, a film's efficiency would be 16.2%.", "Spin–orbit coupling, which is left out, leaves little or no band gap, and may move the onsets too. A solar cell's efficiency could be far from this one."]}, "run_times": {"this_property": ["HSE06 single point with band energies (18 atoms, 24 k-points, bands at 5 k-points): 82 s on 32 vCPUs (Intel Xeon).", "HSE06 single point (18 atoms, 24 k-points): 47 s on 32 vCPUs (Intel Xeon).", "r²SCAN+rVV10 single point with independent-particle optics (18 atoms, 54 k-points, 246 bands, k·p interpolation between the k-points): 63 s on 16 vCPUs (Intel Xeon).", "r²SCAN+rVV10 single point with independent-particle optics (18 atoms, 54 k-points, 1 k-point for the optics, 24 empty bands): 26 s on 16 vCPUs (AMD EPYC).", "Together these used 93 vCPU-minutes."]}}